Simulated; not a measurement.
{"formula": "CaGe(PO4)2", "space_group": "C2/m", "property": "Bader charges", "method": {"name": "r²SCAN, with Bader's analysis of the density", "program": "our DFT code", "known_error": "In our tests on over 100 crystals, our DFT code's and VASP's mean charges of an element differed by 0.01 e in the median, and by about 0.3 e at most, in perchlorates, where our DFT code's match a calculation with all the electrons."}, "notes": ["Sites are numbered by element in the order of the structure's list, and are given only where an element's atoms differ by 0.05 e or more.", "A Bader charge is not an oxidation state: in a salt it's usually smaller, and in an alloy it also counts how the atoms share the space.", "Our own script averages the atoms' charges, and gives any maximum of the density on a bond between two like atoms of a non-metal or metalloid to those atoms.", "The remaining notes are on the crystal's structure and ground state.", "A measured crystal that otherwise matches it is reported with a distortion to a lower symmetry, which the calculated one lacks.", "The gap in r²SCAN is typically 20 to 30% too narrow, by our tests."], "structure": {"cell": {"a": 7.742, "b": 5.112, "c": 6.992, "beta": 92.7}, "sites": [["Ca", "2a", 0, 0, 0], ["Ge", "2c", 0, 0, 0.5], ["P", "4i", 0.3635, 0, 0.7167], ["O", "4i", 0.2338, 0, 0.5452], ["O", "4i", 0.2937, 0, 0.913], ["O", "8j", 0.0208, 0.2514, 0.3021]], "relaxed_in": "r²SCAN", "starting_structure": "a calculated one from the Open Quantum Materials Database"}, "values": {"mean_charges_e": {"Ca": 1.7, "Ge": 2.69, "P": 3.89, "O": -1.52}, "charges_of_unlike_sites_e": {"O1": -1.5, "O2": -1.57, "O3": -1.51}, "mean_basin_volumes_Å3": {"Ca": 12.5, "Ge": 5.8, "P": 2.8, "O": 14.3}}, "ground_state": {"method": "r²SCAN", "program": "our DFT code", "energy_above_hull_meV_per_atom": 0, "magnetic_order": "none"}, "run_times": {"this_property": ["Our DFT code, r²SCAN single point with Bader charges (12 atoms, 288 k-points): 24 s on 4 vCPUs (AMD EPYC)."]}}